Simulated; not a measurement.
{"formula": "LaYbS3", "space_group": "Pnma", "property": "effective masses", "method": {"name": "r²SCAN without spin–orbit coupling or phonons, as the bare bands' conductivity masses, averaged over each edge's carriers at 300 K", "program": "The DFT code and BoltzTraP2 26.3.1", "known_error": "Our tests don't cover masses that fail their checks, or that are from a gap under 0.1 eV."}, "notes": ["Carrier masses, by BoltzTraP2 on the DFT code's bands in r²SCAN without spin–orbit coupling, whose gap is 0.07 eV. They are averaged over the carriers in all of a band edge's valleys at 300 K, with one relaxation time. The figures in these notes are only a guide, and aren't given as values.", "Values are capped at 50 mₑ. A heavier mass is only rough, and the interpolation's noise can make it far too light.", "The remaining notes are on the crystal's structure and ground state.", "r²SCAN binds trivalent Yb too weakly, by about 0.6 eV for each Yb atom beyond its usual error, and divalent YbCl₂ by 0.4, in our tests against measurement. It also puts Yb's filled 4f levels too high, which narrows the gap of a compound of divalent Yb or closes it.", "The ground state's band edges weren't searched for again with spin–orbit coupling, so its gap with that may be too wide. The ground state's two gaps alone don't show whether spin–orbit coupling has inverted the bands.", "Beside the open 4f shell of trivalent Ce, Eu or Yb, the gap in r²SCAN usually opens at the 4f levels, and was 4 to 8 times too narrow in our tests on five oxides.", "r²SCAN can choose the wrong magnetic order, or give one to a crystal that really has none."], "caution": "Some of these results are doubtful; see the notes after them.", "values": {"electron_mass_mₑ": null, "hole_mass_mₑ": null}, "structure": {"cell": {"a": 7.418, "b": 9.958, "c": 6.665}, "sites": [["La", "4c", 0.0939, 0.25, 0.463], ["Yb", "4a", 0, 0, 0], ["S", "4c", 0.4531, 0.25, 0.6326], ["S", "8d", 0.1873, 0.5678, 0.6766]], "relaxed_in": "r²SCAN", "starting_structure": "a calculated one from the Materials Project"}, "ground_state": {"method": "r²SCAN", "program": "dft", "energy_above_hull_meV_per_atom": 67, "magnetic_order": "antiferromagnetic", "kind_of_order_is_decided_in_this_method": false}, "notes_on_the_results": {"notes": ["Electrons: 4.24 mₑ along b, 17.1 along c and 150 along a, with a harmonic mean of 9.98. Their density-of-states mass, with all bands and valleys, is 14.5 mₑ. At the edge's own wavevector, the next band of its spin lies 0.04 eV higher. Among the states within 0.1 eV of the edge, that vertical distance falls to zero.", "Holes: 0.63 mₑ along b, 2.89 along a and 3.44 along c, with a harmonic mean of 1.34. Their density-of-states mass, with all bands and valleys, is 1.47 mₑ. At the edge's own wavevector, the next band of its spin lies 0.09 eV lower. Among the states within 0.1 eV of the edge, that vertical distance falls to about 0.01 eV.", "The magnetic cell is twice as large as the crystal's primitive cell. That folds the bands, so the next band can be the same one, brought from another wavevector.", "With a gap under 0.1 eV the masses are unsure, since a slight error in the levels could close it, or change a light mass greatly.", "The remaining notes are on the crystal's structure and ground state.", "The crystal's relaxation began in space group Pna2_1 with 20 atoms in the primitive cell, and ended within 0.03 Å of the higher symmetry of space group Pnma.", "Another structure of this formula, a measured one (COD 1532896) in space group Cmcm, lies 15 meV per atom below the crystal.", "The magnetic order is undecided, since the lowest states are too close to rank with confidence."]}, "run_times": {"this_property": ["r²SCAN single point with band energies, 11 runs (40 atoms, 96 k-points, spin-polarised): from 19 min (bands at 1 k-point) to 39 min (bands at 151 k-points) on 16 vCPUs (AMD EPYC), summing to 6.1 h.", "BoltzTraP2, band interpolation and Boltzmann transport (40 atoms, 24 bands, 561 irreducible k-points): 10 s on 4 vCPUs (AMD EPYC).", "Together these used 97 vCPU-hours."]}}